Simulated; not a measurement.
{"series": "On fluorinated rutile SnO₂(110), with 9.3 F per nm², one Sn atom takes one NH₂ after another", "what_changes": "their number", "about": "These values are gathered from the members' own records, and the series may have further members that aren't given here. A pair of members is compared in the methods that have both. The methods disagree on it if two put it in opposite orders, each by more than any stated margin, and it's otherwise too close to tell if one is within that margin. Signs are counted likewise. A percentage is null where the mean size is within the margin. Agreement between methods doesn't show that they're right.", "quantities": [{"quantity": "the energy to take up the last ligand from its acid, in eV", "methods_and_checks": ["A model of a step in thermal atomic layer etching. Materials and reagents are varied systematically, so this pair needn't be a known or workable etch. Each value is the energy of its equation's right side less the left, so a large positive one is a very unfavourable step. What isn't in square brackets is a gas. Each gas is the one written molecule, though some would condense or form dimers, as those of Al and Ga do strongly. Plane-wave PAW DFT, with no zero-point terms. Learned potentials proposed the structures, r²SCAN+rVV10 converged them, and any other method is a single point on those. RPBE has no dispersion term, so can put a state that dispersion binds, as it does a large adsorbed molecule, far too high. This sort missed our check against the temperatures at which chlorosilanes and TiCl₄ begin to etch fluoride powders, which tests only an order. Over 17 cases, the energy of an atom's whole removal from one flat face in r²SCAN+rVV10 put 28 of 38 like pairs (74%) in the measured order, where the mark was 75% and chance gives 50%. Those cases rest on seven slabs, and no other ligand or sort of surface was tested. With two or more ligands on the atom, one search alone can miss a far lower form. "], "members": [{"member": "1", "note": "[surface] + NH₃ → [Sn with 1 NH₂] + HF. By a learned potential, the surface with 1 NH₂ on its Sn atom and 1 F fewer is metastable by about 0.9 eV. Its own record lists a doubt.", "r²SCAN+rVV10": 0.36, "HSE06-D3(BJ)": 0.24, "rev-vdW-DF2": 0.23, "RPBE": 0.43}, {"member": "2", "note": "[Sn with 1 NH₂] + NH₃ → [Sn with 2 NH₂] + HF. With 2 NH₂, 1 of the surface's own O has changed site. That state's energy includes this, on which the methods can differ much. By a learned potential, the surface with 2 NH₂ on its Sn atom and 2 F fewer is metastable by about 2.6 eV. Its own record lists a doubt.", "r²SCAN+rVV10": 1.95, "HSE06-D3(BJ)": 1.85, "rev-vdW-DF2": 1.56, "RPBE": 1.42}, {"member": "3", "note": "[Sn with 2 NH₂] + NH₃ → [Sn with 3 NH₂] + HF. With 2 NH₂, 1 of the surface's own O has changed site. That state's energy includes this, on which the methods can differ much. With 3 NH₂, 2 of the surface's own O have changed site. That state's energy includes this, on which the methods can differ much. With 3 NH₂, the Sn atom has moved 4.8 Å from its site, and is already partly removed. By a learned potential, the surface with 3 NH₂ on its Sn atom and 3 F fewer is metastable by about 3.1 eV. Its own record lists a doubt.", "r²SCAN+rVV10": 1.11, "HSE06-D3(BJ)": 0.8, "rev-vdW-DF2": 0.8, "RPBE": 0.27, "ωB97M-V": 0.96}, {"member": "4", "note": "[Sn with 3 NH₂] + NH₃ → [Sn with 4 NH₂] + HF. With 3 NH₂, 2 of the surface's own O have changed site. That state's energy includes this, on which the methods can differ much. With 3 NH₂, the Sn atom has moved 4.8 Å from its site, and is already partly removed. On the surface SnN₄H₈ is held as a cation, with a Bader charge of +0.4. With 4 NH₂, 1 of the surface's own O has changed site. That state's energy includes this, on which the methods can differ much. With 4 NH₂, the Sn atom has moved 5.7 Å from its site, and is already partly removed. By a learned potential, the surface with 3 NH₂ on its Sn atom and 3 F fewer is metastable by about 3.1 eV. Its own record lists a doubt.", "r²SCAN+rVV10": 0.78, "HSE06-D3(BJ)": 0.64, "rev-vdW-DF2": 0.57, "RPBE": 0.66, "ωB97M-V": 0.72}], "agreement": {"margin": 0.03, "all methods but RPBE": {"on_each_member's_sign": {"agree": 4, "disagree": 0}, "on_each_pair's_order": {"agree": 6, "disagree": 0}}, "all methods": {"on_each_member's_sign": {"agree": 4, "disagree": 0}, "on_each_pair's_order": {"agree": 4, "disagree": 2}}, "HSE06-D3(BJ) against r²SCAN+rVV10": {"on_each_member's_sign": {"agree": 4, "disagree": 0}, "on_each_pair's_order": {"agree": 6, "disagree": 0}, "mean_difference": -0.167, "mean_absolute_difference_as_percent_of_the_mean_size": 16.0, "mean_absolute_difference_in_changes_between_members_as_percent_of_their_mean_size": 12.7}, "rev-vdW-DF2 against r²SCAN+rVV10": {"on_each_member's_sign": {"agree": 4, "disagree": 0}, "on_each_pair's_order": {"agree": 6, "disagree": 0}, "mean_difference": -0.26, "mean_absolute_difference_as_percent_of_the_mean_size": 24.8, "mean_absolute_difference_in_changes_between_members_as_percent_of_their_mean_size": 17.3}, "ωB97M-V against r²SCAN+rVV10": {"on_each_member's_sign": {"agree": 2, "disagree": 0}, "on_each_pair's_order": {"agree": 1, "disagree": 0}, "mean_difference": -0.105, "mean_absolute_difference_as_percent_of_the_mean_size": 11.1, "mean_absolute_difference_in_changes_between_members_as_percent_of_their_mean_size": 27.3}, "RPBE against r²SCAN+rVV10": {"on_each_member's_sign": {"agree": 4, "disagree": 0}, "on_each_pair's_order": {"agree": 4, "disagree": 2}, "mean_difference": -0.355, "mean_absolute_difference_as_percent_of_the_mean_size": 37.1, "mean_absolute_difference_in_changes_between_members_as_percent_of_their_mean_size": 61.6}}}, {"quantity": "the energy for the atom to leave with its ligands, in eV", "methods_and_checks": ["A model of a step in thermal atomic layer etching. Materials and reagents are varied systematically, so this pair needn't be a known or workable etch. Each value is the energy of its equation's right side less the left, so a large positive one is a very unfavourable step. What isn't in square brackets is a gas. Each gas is the one written molecule, though some would condense or form dimers, as those of Al and Ga do strongly. Plane-wave PAW DFT, with no zero-point terms. Learned potentials proposed the structures, r²SCAN+rVV10 converged them, and any other method is a single point on those. RPBE has no dispersion term, so can put a state that dispersion binds, as it does a large adsorbed molecule, far too high. This sort missed our check against the temperatures at which chlorosilanes and TiCl₄ begin to etch fluoride powders, which tests only an order. Over 17 cases, the energy of an atom's whole removal from one flat face in r²SCAN+rVV10 put 28 of 38 like pairs (74%) in the measured order, where the mark was 75% and chance gives 50%. Those cases rest on seven slabs, and no other ligand or sort of surface was tested. With two or more ligands on the atom, one search alone can miss a far lower form. "], "members": [{"member": "1", "note": "[Sn with 1 NH₂] → [vacancy] + SnF₃(NH₂). By a learned potential, the surface with 1 NH₂ on its Sn atom and 1 F fewer is metastable by about 0.9 eV. Its own record lists a doubt.", "r²SCAN+rVV10": 5.93, "HSE06-D3(BJ)": 5.73, "rev-vdW-DF2": 4.73, "RPBE": 2.56}, {"member": "2", "note": "[Sn with 2 NH₂] → [vacancy] + SnF₂(NH₂)₂. With 2 NH₂, 1 of the surface's own O has changed site. That state's energy includes this, on which the methods can differ much. By a learned potential, the surface with 2 NH₂ on its Sn atom and 2 F fewer is metastable by about 2.6 eV. Its own record lists a doubt.", "r²SCAN+rVV10": 4.45, "HSE06-D3(BJ)": 4.26, "rev-vdW-DF2": 3.59, "RPBE": 1.63, "ωB97M-V": 4.41}, {"member": "3", "note": "[Sn with 3 NH₂] → [vacancy] + SnF(NH₂)₃. With 3 NH₂, 2 of the surface's own O have changed site. That state's energy includes this, on which the methods can differ much. With 3 NH₂, the Sn atom has moved 4.8 Å from its site, and is already partly removed. By a learned potential, the surface with 3 NH₂ on its Sn atom and 3 F fewer is metastable by about 3.1 eV. Its own record lists a doubt.", "r²SCAN+rVV10": 4.02, "HSE06-D3(BJ)": 4.04, "rev-vdW-DF2": 3.42, "RPBE": 2.03, "ωB97M-V": 4.06}, {"member": "4", "note": "[Sn with 4 NH₂] → [vacancy] + Sn(NH₂)₄. On the surface SnN₄H₈ is held as a cation, with a Bader charge of +0.4. With 4 NH₂, 1 of the surface's own O has changed site. That state's energy includes this, on which the methods can differ much. With 4 NH₂, the Sn atom has moved 5.7 Å from its site, and is already partly removed. By a learned potential, the surface with 4 NH₂ on its Sn atom and 4 F fewer is metastable by about 2.8 eV. Its own record lists a doubt.", "r²SCAN+rVV10": 4.04, "HSE06-D3(BJ)": 4.12, "rev-vdW-DF2": 3.62, "RPBE": 2.19, "ωB97M-V": 4.1}], "agreement": {"margin": 0.03, "all methods but RPBE": {"on_each_member's_sign": {"agree": 4, "disagree": 0}, "on_each_pair's_order": {"agree": 4, "disagree": 0, "too_close_to_tell": 2}}, "all methods": {"on_each_member's_sign": {"agree": 4, "disagree": 0}, "on_each_pair's_order": {"agree": 3, "disagree": 2, "too_close_to_tell": 1}}, "HSE06-D3(BJ) against r²SCAN+rVV10": {"on_each_member's_sign": {"agree": 4, "disagree": 0}, "on_each_pair's_order": {"agree": 5, "disagree": 0, "too_close_to_tell": 1}, "mean_difference": -0.0725, "mean_absolute_difference_as_percent_of_the_mean_size": 2.7, "mean_absolute_difference_in_changes_between_members_as_percent_of_their_mean_size": 17.1}, "rev-vdW-DF2 against r²SCAN+rVV10": {"on_each_member's_sign": {"agree": 4, "disagree": 0}, "on_each_pair's_order": {"agree": 4, "disagree": 0, "too_close_to_tell": 2}, "mean_difference": -0.77, "mean_absolute_difference_as_percent_of_the_mean_size": 16.7, "mean_absolute_difference_in_changes_between_members_as_percent_of_their_mean_size": 42.3}, "ωB97M-V against r²SCAN+rVV10": {"on_each_member's_sign": {"agree": 3, "disagree": 0}, "on_each_pair's_order": {"agree": 2, "disagree": 0, "too_close_to_tell": 1}, "mean_difference": 0.02, "mean_absolute_difference_as_percent_of_the_mean_size": 1.1, "mean_absolute_difference_in_changes_between_members_as_percent_of_their_mean_size": 23.3}, "RPBE against r²SCAN+rVV10": {"on_each_member's_sign": {"agree": 4, "disagree": 0}, "on_each_pair's_order": {"agree": 3, "disagree": 2, "too_close_to_tell": 1}, "mean_difference": -2.51, "mean_absolute_difference_as_percent_of_the_mean_size": 54.4, "mean_absolute_difference_in_changes_between_members_as_percent_of_their_mean_size": 87.8}}}, {"quantity": "the energy of the whole removal from this site, in eV", "methods_and_checks": ["A model of a step in thermal atomic layer etching. Materials and reagents are varied systematically, so this pair needn't be a known or workable etch. Each value is the energy of its equation's right side less the left, so a large positive one is a very unfavourable step. What isn't in square brackets is a gas. Each gas is the one written molecule, though some would condense or form dimers, as those of Al and Ga do strongly. Plane-wave PAW DFT, with no zero-point terms. Learned potentials proposed the structures, r²SCAN+rVV10 converged them, and any other method is a single point on those. RPBE has no dispersion term, so can put a state that dispersion binds, as it does a large adsorbed molecule, far too high. This sort missed our check against the temperatures at which chlorosilanes and TiCl₄ begin to etch fluoride powders, which tests only an order. Over 17 cases, the energy of an atom's whole removal from one flat face in r²SCAN+rVV10 put 28 of 38 like pairs (74%) in the measured order, where the mark was 75% and chance gives 50%. Those cases rest on seven slabs, and no other ligand or sort of surface was tested. With two or more ligands on the atom, one search alone can miss a far lower form. "], "members": [{"member": "1", "note": "[surface] + NH₃ → [vacancy] + SnF₃(NH₂) + HF. Its own record lists a doubt.", "r²SCAN+rVV10": 6.28, "HSE06-D3(BJ)": 5.97, "rev-vdW-DF2": 4.96, "RPBE": 2.99, "ωB97M-V": 6.25}, {"member": "2", "note": "[surface] + 2 NH₃ → [vacancy] + SnF₂(NH₂)₂ + 2 HF. Its own record lists a doubt.", "r²SCAN+rVV10": 6.76, "HSE06-D3(BJ)": 6.35, "rev-vdW-DF2": 5.38, "RPBE": 3.47, "ωB97M-V": 6.66}, {"member": "3", "note": "[surface] + 3 NH₃ → [vacancy] + SnF(NH₂)₃ + 3 HF. Its own record lists a doubt.", "r²SCAN+rVV10": 7.43, "HSE06-D3(BJ)": 6.92, "rev-vdW-DF2": 6.01, "RPBE": 4.14, "ωB97M-V": 7.26}, {"member": "4", "note": "[surface] + 4 NH₃ → [vacancy] + Sn(NH₂)₄ + 4 HF. Its own record lists a doubt.", "r²SCAN+rVV10": 8.23, "HSE06-D3(BJ)": 7.64, "rev-vdW-DF2": 6.77, "RPBE": 4.96, "ωB97M-V": 8.02}], "agreement": {"margin": 0.03, "all methods but RPBE": {"on_each_member's_sign": {"agree": 4, "disagree": 0}, "on_each_pair's_order": {"agree": 6, "disagree": 0}}, "all methods": {"on_each_member's_sign": {"agree": 4, "disagree": 0}, "on_each_pair's_order": {"agree": 6, "disagree": 0}}, "HSE06-D3(BJ) against r²SCAN+rVV10": {"on_each_member's_sign": {"agree": 4, "disagree": 0}, "on_each_pair's_order": {"agree": 6, "disagree": 0}, "mean_difference": -0.455, "mean_absolute_difference_as_percent_of_the_mean_size": 6.3, "mean_absolute_difference_in_changes_between_members_as_percent_of_their_mean_size": 14.4}, "rev-vdW-DF2 against r²SCAN+rVV10": {"on_each_member's_sign": {"agree": 4, "disagree": 0}, "on_each_pair's_order": {"agree": 6, "disagree": 0}, "mean_difference": -1.4, "mean_absolute_difference_as_percent_of_the_mean_size": 19.4, "mean_absolute_difference_in_changes_between_members_as_percent_of_their_mean_size": 7.1}, "ωB97M-V against r²SCAN+rVV10": {"on_each_member's_sign": {"agree": 4, "disagree": 0}, "on_each_pair's_order": {"agree": 6, "disagree": 0}, "mean_difference": -0.128, "mean_absolute_difference_as_percent_of_the_mean_size": 1.8, "mean_absolute_difference_in_changes_between_members_as_percent_of_their_mean_size": 9.4}, "RPBE against r²SCAN+rVV10": {"on_each_member's_sign": {"agree": 4, "disagree": 0}, "on_each_pair's_order": {"agree": 6, "disagree": 0}, "mean_difference": -3.29, "mean_absolute_difference_as_percent_of_the_mean_size": 45.8, "mean_absolute_difference_in_changes_between_members_as_percent_of_their_mean_size": 0.9}}}]}